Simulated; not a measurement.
{"formula": "LaCo3Si7", "space_group": "R-3c", "property": "orbital make-up of the electronic states", "method": {"name": "r²SCAN, with Löwdin's projections of the states", "program": "our DFT code", "known_error": "In our tests on 61 crystals, our DFT code and VASP agreed within 0.05 eV on a centre and 1 point on a share nine times in ten, but another choice of orbitals often changes a share by 10 to 60% of itself, and typically moves a centre by 0.1 eV, or by 0.3 for an early metal's d and 0.7 for a metal's p."}, "notes": ["Our DFT code projects the states on free atoms' orbitals, made orthogonal by Löwdin's method, and our own script averages over energy, so counts and shares are approximate.", "A shell's centre is the mean energy of the middle 80% of its filled states, over all its element's atoms, and its marks are the means around their 10% and 90% points. Its count includes its share of the bonds, so a formally empty shell has one too.", "Energies are from the Fermi level, and states are counted down to −12 eV, or −17 for La 5d and Si 3p. A shell may have gaps between its marks, so its centre is a mean and needn't be a level. Weight in a distant band can pull a mark far out, and the centre too.", "Densities of states are of both spins, and are converged to about 5%, except beside narrow peaks and in dips. Those at the Fermi level are averaged over about 0.1 eV, so beside a steep edge they take in its tail.", "The rest of the states lies in shells that aren't named, such as most elements' outer s, or in no orbital, as between the atoms. Most metals' empty p shells aren't projected on, so their neighbours' counts and shares take in part of that weight.", "The d shell of La is wide enough to take in part of the neighbours' states, so its weight in the filled states and at the Fermi level can be too high.", "The f shell of La is empty in the free atom, so its count is mixed in from other states, and its weight in the filled states and at the Fermi level depends much on the projection.", "The remaining notes are on the crystal's structure and ground state.", "r²SCAN puts the magnetic metals Cr, Fe and Co too low in energy beside many of their compounds, so one that has been made can seem unstable, most of all where that element is among its competing phases."], "values": {"filled_shells": {"La 5d": {"electrons_per_atom": 2.6, "centre_eV": -4.18, "lower_mark_eV": -9.4, "upper_mark_eV": -1.5}, "La 4f": {"electrons_per_atom": 0.3, "centre_eV": -2.52, "lower_mark_eV": -6.1, "upper_mark_eV": -0.8}, "Co 3d": {"electrons_per_atom": 8.0, "centre_eV": -2.51, "lower_mark_eV": -4.4, "upper_mark_eV": -1.4}, "Si 3p": {"electrons_per_atom": 2.7, "centre_eV": -4.9, "lower_mark_eV": -10.4, "upper_mark_eV": -1.6}}, "states_at_the_fermi_level_per_eV_per_atom": 0.17, "mean_states_per_eV_per_atom_in_ranges_from_the_fermi_level": {"−1.5 to 0 eV": 0.33, "−0.3 to 0 eV": 0.085, "0 to 0.3 eV": 0.35, "0 to 1.5 eV": 0.43}, "shares_at_the_fermi_level_percent": {"Co 3d": 44, "Si 3p": 33, "La 5d": 4, "La 4f": 2, "the rest": 17}, "states_at_the_fermi_level_per_eV_per_atom_of_its_element": {"La 5d": 0.083, "La 4f": 0.037, "Co 3d": 0.28, "Si 3p": 0.09}}, "structure": {"cell": {"a": 7.424, "c": 19.242}, "sites": [["La", "6b", 0, 0, 0], ["Co", "18e", 0.3165, 0, 0.25], ["Si", "6a", 0, 0, 0.25], ["Si", "36f", 0.0095, 0.2052, 0.138]], "relaxed_in": "r²SCAN", "starting_structure": "a guess, made by putting other elements into a known structure and scaling its cell"}, "ground_state": {"method": "r²SCAN", "program": "our DFT code", "energy_above_hull_meV_per_atom": 133, "magnetic_order": "none"}, "notes_on_the_results": {"notes": ["Within 1.5 eV of the Fermi level the density of states, per eV and atom and averaged over about 0.1 eV, is highest (0.88) at the lower end of that range. Within 1.5 eV of the Fermi level it is lowest (0.068) at −0.20 eV."]}, "run_times": {"this_property": ["Our DFT code, r²SCAN single point with density of states (22 atoms, 6×6×6 k-mesh, 11×11×11 k-mesh for the density of states): 59 s on 16 vCPUs (AMD EPYC)."]}}